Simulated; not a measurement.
{"formula": "Ti4SiP", "space_group": "P4/mcc", "property": "electric field gradients and quadrupole couplings", "method": {"name": "r²SCAN", "program": "dft", "known_error": "In our tests on 74 crystals, 83 quadrupole couplings of various elements lay typically 10% from the measured ones, and within 25% four times in five, though small ones can be far off."}, "notes": ["The gradients are for atoms at rest. Vzz is the tensor's principal value of largest size. A coupling is the size of eQVzz/h, for the isotope's tabulated quadrupole moment Q (Stone, IAEA, INDC(NDS)-0833, 2021)."], "caution": "Some of these results are doubtful; see the notes after them.", "structure": {"cell": {"a": 6.03, "c": 4.937}, "sites": [["Ti", "8m", 0.1599, 0.3473, 0], ["Si", "2a", 0, 0, 0.25], ["P", "2c", 0.5, 0.5, 0.25]], "relaxed_in": "r²SCAN", "starting_structure": "a calculated one from the Alexandria database"}, "values": {"sites": {"Ti": {"Vzz_1e21_V_per_m2": 0.99, "asymmetry": 0.38, "Vzz_axis": "at right angles to c", "isotope": "49Ti", "quadrupole_coupling_size_MHz": 5.92, "highest_NQR_line_MHz": 1.25}, "Si": {"Vzz_1e21_V_per_m2": 3.8, "asymmetry": 0.0}, "P": {"Vzz_1e21_V_per_m2": 8.24, "asymmetry": 0.0}}}, "ground_state": {"method": "r²SCAN", "program": "dft", "energy_above_hull_meV_per_atom": 71, "magnetic_order": "none"}, "notes_on_the_results": {"notes": ["At Si and P, a coarser mesh of k-points may change the gradient by up to a quarter, or by 0.04 × 10²¹ V/m² where it is small."]}, "run_times": {"this_property": ["r²SCAN single point with electric field gradients (12 atoms, 1,024 k-points): 9 s on 16 vCPUs (AMD EPYC).", "r²SCAN single point with electric field gradients (12 atoms, 448 k-points): 18 s on 4 vCPUs (Intel Xeon).", "Together these used 3.6 vCPU-minutes."]}}